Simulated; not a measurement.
{"formula": "AgBr", "space_group": "Fm-3m", "property": "the gap and the moments in a hybrid functional", "method": {"name": "a hybrid functional, starting from the crystal as relaxed in r²SCAN", "program": "dft", "settings": {"hybrid": "PBE0"}, "run_in": "PBE0", "as_run": ["The DFT code calculated the crystal as relaxed in r²SCAN, with no atom moved, in PBE0, which has 25% exact exchange at every range, with the rest of exchange and correlation from PBE."], "in_general": "Bands and any moments are made self-consistent in the hybrid from the ground state's magnetic order, with atoms held and without spin–orbit coupling. The less a crystal screens, the more exact exchange it needs. In our tests against 125 nonmagnetic solids' measured gaps, HSE06 was mostly nearer where PBE0 gave under 5 eV, which averaged 0.5 too wide. PBE0 was nearer above. Beyond 6.5 eV both fell short. The DFT code gives the levels and the moments, and our own scripts find the band edges among them."}, "notes": ["The DFT code calculated the crystal as relaxed in r²SCAN, with no atom moved, in PBE0, which has 25% exact exchange at every range, with the rest of exchange and correlation from PBE."], "values": {"band_gap_by_PBE0_in_eV": 2.69}, "structure": {"cell": {"a": 5.785}, "sites": [["Ag", "4a", 0, 0, 0], ["Br", "4b", 0.5, 0.5, 0.5]], "relaxed_in": "r²SCAN", "starting_structure": "a measured one from the Crystallography Open Database"}, "notes_on_the_results": {"notes": ["Band gap (PBE0): 2.69 eV, indirect, from L to Γ. The least direct gap is 4.44 eV, at Γ. r²SCAN's own gap is 1.29 eV, and its least direct gap is 3.20 eV."]}, "run_times": {"this_calculation": ["PBE0 single point with band energies (2 atoms, 7×7×7 k-mesh, bands at 2 k-points): 89 s on 16 vCPUs (Intel Xeon)."]}}